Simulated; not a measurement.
{"formula": "Ba2Ca2BiSbN", "space_group": "I4mm", "property": "Mössbauer parameters", "of": {"nucleus": "121Sb"}, "method": {"name": "r²SCAN+rVV10", "program": "dft", "known_error": "In our tests its isomer shifts missed 16 measured ones by 0.5 mm/s on average, and its quadrupole couplings missed 83 measured ones of various elements, three of them Sb's, by 10% in the median."}, "notes": ["The parameters are for atoms at rest. Velocities are for the γ ray of 37.13 keV. The coupling is eQVzz, for the ground level's tabulated quadrupole moment Q of −543 mb (Stone, IAEA, INDC(NDS)-0833, 2021).", "The isomer shift is against InSb, from the density at the nucleus by a straight line that is fitted to the measured shifts of 16 sites. In our tests that line put InSb itself at +0.47 mm/s, and not at zero. How well it ranks similar crystals hasn't been tested.", "Spin–orbit coupling is left out, which can move the gradients at and beside Bi and Sb. In our tests it moved some heavy elements' by next to nothing, and Bi's in Bi₂Se₃ by over half."], "values": {"sites": {"Sb": {"isomer_shift_mm_per_s": 1.12, "quadrupole_coupling_mm_per_s": -2.07, "Vzz_1e21_V_per_m2": 4.73, "asymmetry": 0, "Vzz_axis": "along c (towards a neighbouring Ba)"}}}, "structure": {"cell": {"a": 4.974, "c": 17.603}, "sites": [["Ba", "2a", 0, 0, 0], ["Ba", "2a", 0, 0, 0.3228], ["Ca", "4b", 0, 0.5, 0.1591], ["Bi", "2a", 0, 0, 0.7891], ["Sb", "2a", 0, 0, 0.5337], ["N", "2a", 0, 0, 0.1609]], "relaxed_in": "r²SCAN+rVV10", "starting_structure": "a calculated one from the Open Quantum Materials Database"}, "ground_state": {"method": "r²SCAN+rVV10", "program": "dft", "energy_above_hull_meV_per_atom": 64, "magnetic_order": "none"}, "notes_on_the_results": {"notes": ["By Löwdin's projections, Sb's valence shell holds 1.54 s and 4.01 p electrons, of which the p orbital along the axis of Vzz holds 1.34 electrons, and the two across it 1.34 each on average. These counts move charge from anions to cations, so they compare only between sites with like neighbours, and to about 0.03 electron. In our tests an imbalance of under 0.2 electron followed the gradient poorly. In a few test crystals an s electron was worth about −19 mm/s of shift, and a p electron +1."]}, "run_times": {"this_property": ["r²SCAN+rVV10 single point with electric field gradients, 2 runs (7 atoms): 16 s (972 k-points) and 20 s (1,944 k-points) on 16 vCPUs (AMD EPYC).", "r²SCAN+rVV10 single point (7 atoms, 392 k-points): 36 s on 4 vCPUs (AMD EPYC).", "Together these used 12 vCPU-minutes."]}}